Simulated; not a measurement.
{"formula": "AgHgSI", "space_group": "Pmma", "property": "barrier to an ion's migration", "of": {"ion": "Ag", "charge": 1, "mechanism": "vacancy", "path": "the easiest that leads in all three directions"}, "method": {"name": "r²SCAN+rVV10 in a supercell, on paths from nudged elastic bands in the learned potential PET-OMat", "program": "The DFT code, with UPET 0.3.1 and ASE 3.30 for the paths", "known_error": ""}, "notes": ["The barrier is the least energy, above the lowest form of one isolated vacancy, at which the hops that were found join into one network in three directions. The energy to make the vacancy, its binding to other defects, and zero-point motion are left out.", "The potential's own figures and the size corrections come from structures that the learned potential PET-OMat relaxed and DFT didn't. The potential was trained on PBE, and has no notion of charge.", "Each energy has its own size correction, for the strain between the defect and its periodic copies, which the potential finds in a cell of 320 atoms.", "The limiting hop is that of DFT's path, and needn't be the one that sets the potential's own barrier.", "Within one search, any second potential only recalculates the energies, with no atom moved, and its figures aren't given here.", "The search follows a limited number of forms and hops, and can miss a lower path.", "Fixed settings of the search for hops, unless a run says otherwise: BFGS relaxes the defect's forms to 0.015 eV/Å or for 150 steps, whichever comes first. Each hop is first relaxed halfway along, in up to 5 of the roomiest ways past the atoms in between. Only hops that may bear on a barrier, and a few more, get a band, by one of those ways. Another way gets one only if its middle lies below that band's top, so a lower way can be missed. A band starts with 5 to 9 images between its ends, and has springs of 1 eV/Å² and the improved tangent. FIRE moves it to 0.3 eV/Å or for 25 steps, and then, with its top image climbing and looser limits for the others, to 0.04 eV/Å or for 80 steps. A band that passes a resting place is split there. A top image that hasn't settled is then moved on its own, by BFGS. A hop is given up if its ends relax to other places, if over 0.12 eV/Å is left on its top image, or if an atom jumps over 2.2 Å between images. In a larger cell BFGS relaxes each form and saddle to 0.01 eV/Å or for 110 steps, with a saddle kept from moving along its unstable mode, or along its band if none is found. It counts as lost there if its fastest atom's distance to one of its 4 nearest neighbours changes by over 0.3 Å. Any band still running 120 minutes into the search is stopped, and so is any relaxation at 180 minutes.", "Fixed settings of the denser bands in PET-OMat: up to 12 hops that still have no saddle, and may decide the easiest path or the barrier that was asked for, get such bands from two starts, and keep the lower. Those have 7 to 35 images between their ends, whatever number the run has set, and springs of 5 eV/Å². FIRE moves them whole for up to 250 steps, and only then do their top images climb, by BFGS. They are given up 220 minutes into the search, and in this potential the search's other two limits on time are 180 minutes longer than usual.", "Fixed settings of DFT's correction of a hop: it takes up to 10 quasi-Newton steps, which start from the potential's force constants and move no atom over 0.2 Å. They end once the next is predicted to change the energy by under 0.02 eV, or 0.06 after the last that is allowed, and that change is added. A saddle whose first forces reach 0.15 eV/Å (rms) is also tested by a step off it, if any step is left.", "The values leave out spin–orbit coupling.", "The remaining notes are on the crystal's structure and ground state.", "r²SCAN+rVV10 puts Cu's and Ag's filled d levels too high, so such a compound's gap is typically 0.6 to 1.1 eV too narrow, and can close."], "values": {"barrier_in_all_three_directions_eV": 0.88, "hops_calculated_in_DFT": [{"between": "two Ag sites", "length_Å": 6.0, "direction": "in the ac plane", "saddle_above_the_lowest_form_eV": 0.88}, {"between": "two Ag sites", "length_Å": 7.59, "saddle_above_the_lowest_form_eV": 0.91}, {"between": "two Ag sites", "length_Å": 7.56, "direction": "in the ac plane", "saddle_above_the_lowest_form_eV": 0.94}], "neighbours_of_the_moving_ion": {"at_the_limiting_saddle": "2 I at 2.67 Å and 2 Hg at 2.81 Å", "nearest_other_atom_there": "S at 3.38 Å", "nearest_I_there_had_they_not_moved": "2.45 Å", "nearest_I_when_it_is_on_its_lattice_site": "2 at 2.82 to 3.12 Å"}, "size_correction_in_the_barrier_eV": 0.02, "by_the_learned_potential_alone": {"barrier_in_all_three_directions_eV": 0.86, "energies_along_the_limiting_hop_without_size_correction_eV": [0.0, 0.16, 0.4, 0.49, 0.71, 0.86, 0.72, 0.53, 0.38, 0.15, 0.0], "limiting_hop_bows_by_Å": 0.4}}, "structure": {"cell": {"a": 9.77, "b": 4.659, "c": 10.083}, "sites": [["Ag", "4i", 0.0841, 0, 0.2859], ["Hg", "2b", 0, 0.5, 0], ["Hg", "2f", 0.25, 0.5, 0.7357], ["S", "4j", 0.006, 0.5, 0.7617], ["I", "2e", 0.25, 0, 0.0219], ["I", "2e", 0.25, 0, 0.5149]], "relaxed_in": "r²SCAN+rVV10", "starting_structure": "a measured one from the Crystallography Open Database"}, "ground_state": {"method": "r²SCAN+rVV10", "program": "dft", "energy_above_hull_meV_per_atom": 0, "magnetic_order": "none"}, "notes_on_the_results": {"notes": ["The supercell has 64 atoms and repeats every 13.5 Å, with the crystal's lattice held. The vacancy is made by removing Ag⁺, against a uniform background charge, so no polaron goes with it. PET-MAD was tried first, but didn't reach the saddle of a hop that might decide the barrier.", "For the vacancy, DFT's energy is that of a structure which the potential relaxed and DFT didn't, since DFT's forces on it were already small. The path also needs 2 other kinds of hop, with lower saddles, which this calculation left to the potential.", "On the potential's vacancy and saddle, r²SCAN+rVV10 found forces of 0.04 eV/Å (rms). Relaxing the saddle in r²SCAN+rVV10 moved atoms by up to 0.07 Å. That took 1 step for the saddle.", "Of 12 candidate hops, the potential has a finished band for each. With no correction for the cell's size, it has the limiting hop's top at 0.86 eV. The lowest hops that this calculation left to the potential are one of 3.24 Å along a, with its top at 0.15 eV; one of 4.62 Å in the ac plane, at 0.26 eV; one of 5.68 Å in the ab plane, at 0.46 eV.", "The easiest path, which crosses the crystal along a, takes 0.25 eV, by a calculation that rests partly on structures which only the potential PET-MAD relaxed."]}, "run_times": {"this_property": ["The learned potential PET-MAD, relaxations and nudged elastic bands for a vacancy's hops, then single points of the smaller cell in PET-OMat (63 atoms, at least 35 paths, minima and saddles relaxed again with 319 atoms): 4.0 h on 16 vCPUs (AMD EPYC).", "The learned potential PET-OMat, relaxations and nudged elastic bands for a vacancy's hops, then single points of the smaller cell in PET-MAD (63 atoms, at least 12 paths, minima and saddles relaxed again with 319 atoms): 2.1 h on 16 vCPUs (AMD EPYC).", "The learned potential PET-OMat, finite-difference Hessian to precondition DFT's steps, 4 runs (63 atoms): 25 to 33 s each on 4 vCPUs (Intel Xeon), summing to 1.9 min.", "r²SCAN+rVV10 single point, 7 runs (63 atoms, 1 k-point, charged cell): 34 to 49 s each on 4 vCPUs (AMD EPYC), summing to 4.8 min.", "Together these used 98 vCPU-hours."]}}